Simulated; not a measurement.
{"formula": "La2ZnPtO6", "space_group": "C2/m", "property": "spin–orbit splittings at the band edges", "method": {"name": "r²SCAN with spin–orbit coupling", "program": "dft", "known_error": "In our tests on 11 semiconductors with no atom heavier than tellurium, r²SCAN's split-off energies were typically 5% under the measured ones (in Carrier and Wei, arXiv:cond-mat/0403409), while its gaps are usually too narrow, and its spin splittings have had only one test against measurement (Sakano et al., arXiv:1205.3005)."}, "notes": ["The bands, and so the gap, were made self-consistent with spin–orbit coupling, with no atom moved.", "The crystal has an inversion, which with time reversal keeps every level twofold, so no band's spins are split.", "Coordinates of k are in the reciprocal axes of the conventional cell.", "The remaining notes are on the crystal's structure and ground state.", "The gap of an oxide of Zn, Cd, In or tetravalent Sn in r²SCAN is often half the real one."], "values": {"r²SCAN_gap_without_the_coupling_eV": 2.11, "r²SCAN_gap_with_the_coupling_eV": 2.13, "valence_top_at": "zone-boundary point k = (1, 0, 0)", "conduction_bottom_at": "zone-boundary point k = (1, 0, 0)", "valence_spin_splitting_meV": 0, "valence_spin_splitting_coefficient_α_eV_Å": 0, "conduction_spin_splitting_meV": 0, "conduction_spin_splitting_coefficient_α_eV_Å": 0}, "structure": {"cell": {"a": 9.776, "b": 5.549, "c": 5.687, "beta": 125.5}, "sites": [["La", "4i", 0.2498, 0, 0.7387], ["Zn", "2a", 0, 0, 0], ["Pt", "2d", 0, 0.5, 0.5], ["O", "4i", 0.2539, 0, 0.1613], ["O", "8j", 0.0546, 0.2518, 0.307]], "relaxed_in": "r²SCAN", "starting_structure": "a calculated one from the Alexandria database"}, "ground_state": {"method": "r²SCAN", "program": "dft", "energy_above_hull_meV_per_atom": 12, "magnetic_order": "none"}, "notes_on_the_results": {"notes": ["Without the coupling, neither edge is a threefold level that lies clear of the other bands, so no split-off energy is given.", "The remaining notes are on the crystal's structure and ground state.", "The crystal lies 12 meV per atom above another structure of this formula, one built by analogy with a form of Pr₂ZnPtO₆, in space group P2_1/c."]}, "run_times": {"this_property": ["r²SCAN+SOC single point with band energies (10 atoms, 4×4×4 k-mesh, with a search for the band edges over many further k-points): 5 s on 16 vCPUs (AMD EPYC)."]}}